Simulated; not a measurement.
{"formula": "Hf3SnC2", "space_group": "P6_3/mmc", "property": "optical response and colour of a metal", "method": {"name": "r²SCAN", "program": "dft", "known_error": "In our tests on 21 metals, its reflectance near 633 nm missed the measured one by 4 percentage points in the median, but by 19 to 28 in copper, TiN and AuAl₂, and in an earlier test by 38 in VN."}, "notes": ["The spectrum is that of independent particles, without local fields or spin–orbit coupling. The free electrons' damping isn't calculated, but taken as 0.1 eV. The transitions between bands are smeared by 0.1 eV, and their lifetimes, which would smooth peaks and dips, are left out.", "A reflectance is a flat surface's at normal incidence, and the colour is that of its mirror reflection in daylight. They and ε are means over polarisations. The film is free-standing and has that mean ε, and the sunlight is AM1.5G. The sphere is far smaller than the wavelength, and a value for a range is a mean over photon energy.", "The lowest plasmon is taken as the first energy at which ε₁ rises through zero with an ε₂ under 2, or under 5 if that zero is sharp. The strongest peak of energy loss can lie far higher. Over 8 eV ε₁ often grazes zero, so the plasmon can be many eV wide, and another zero could have counted. Its energy hasn't been tested against measurement."], "structure": {"cell": {"a": 3.325, "c": 19.699}, "sites": [["Hf", "2a", 0, 0, 0], ["Hf", "4f", "1/3", "2/3", 0.1282], ["Sn", "2b", 0, 0, 0.25], ["C", "4f", "1/3", "2/3", 0.5697]], "relaxed_in": "r²SCAN", "starting_structure": "a calculated one from the Open Quantum Materials Database"}, "values": {"unscreened_plasma_energy_of_free_electrons_eV": 4.66, "least_unscreened_plasma_energy_over_polarisations_eV": 3.98, "polarisation_of_plasmon_and_onset": "across c", "lowest_plasmon_eV": 19.38, "interband_onset_eV": null, "reflectance_percent": {"450 nm": 47, "550 nm": 49, "633 nm": 53, "650 nm": 54}, "permittivity_at_633_nm": {"ε1": -0.03, "ε2": 20}, "interband_ε2": {"0.5 eV": 27, "0.75 eV": 27, "1 eV": 22, "1.25 eV": 21, "1.5 eV": 23, "2 eV": 19, "3 eV": 13, "5 eV": 9.3}, "plasmonic_quality_−ε1/ε2_at_633_nm": 0.0, "colour_CIELAB": {"L*": 76, "a*": 2, "b*": 3, "C*": 3}, "sunlight_absorbed_by_an_opaque_piece_percent": 46, "daylight_through_a_10_nm_film_percent": 28, "width_of_hyperbolic_range_eV": 0.0, "absorption_of_a_small_sphere_in_water_um2_per_um3": {"400 to 700 nm": 15, "700 to 1350 nm": 5.7}, "mean_interband_ε2_from_800_to_2500_nm": 24}, "ground_state": {"method": "r²SCAN", "program": "dft", "energy_above_hull_meV_per_atom": 0, "magnetic_order": "none"}, "notes_on_the_results": {"notes": ["The free electrons' plasma energy is 4.66 eV (5.0 across c and 4.0 along c). The plasmon is given for light polarised across c, where the crystal conducts best. That polarisation's ε₁ first rises through zero at 1.12 eV, but with an ε₂ of 26 that is too damped to count as a plasmon. The lowest zero that is sharp, or has little loss, is the plasmon at 19.38 eV.", "Up to 8 eV, the mean ε₂ of the transitions between bands has a local peak of 32 at 0.6 eV. For light polarised across c, the ε₂ of the transitions between bands is already over 1 at 0.3 eV, the lowest energy that is looked at, so no onset is given. A clear window, in which it stays under 1 just above the plasmon, is looked for only where the plasmon lies under 5 eV.", "At 633 nm, by axis, ε is −3.1 + 22i across c and 6.0 + 15i along c. Depending on the polarisation, it reflects 58% across c and 45% along c, a contrast of 13 points.", "The absorption of a small sphere of it in water has no strong, clear peak between 0.5 and 5 eV, but rises to 51 μm² per μm³ by 5 eV. The sphere's plasmon needs ε₁ near −3.5 and a small ε₂.", "From 4.26 eV to 5.44 eV, ε₁ is negative for one polarisation and positive for another, and that is the widest of several such stretches. But to count as hyperbolic it has to be larger in size than ε₂ in both, and no such range is 0.05 eV wide. Within that stretch it comes nearest at 4.60 eV, where ε is −3.0 + 9.1i across c and 3.3 + 8.5i along c."]}, "run_times": {"this_property": ["r²SCAN single point with independent-particle optics (12 atoms, 507 k-points, 189 bands, k·p interpolation between the k-points): 2.6 min on 4 vCPUs (AMD EPYC)."]}}